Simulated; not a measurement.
{"formula": "Y2Ni3ZnSn4", "space_group": "P-4m2", "property": "Mössbauer parameters", "of": {"nucleus": "119Sn"}, "method": {"name": "r²SCAN", "program": "dft", "known_error": "In our tests its isomer shifts missed 27 measured ones by 0.12 mm/s on average, and its splittings were typically a quarter off, and too large for tin(II)."}, "notes": ["The parameters are for atoms at rest. Velocities are for the γ ray of 23.87 keV. The splitting has the sign of eQVzz, for the excited level's tabulated quadrupole moment Q of −132 mb (Stone, IAEA, INDC(NDS)-0833, 2021). A site's number counts its element's sites in the structure's order.", "The isomer shift is against CaSnO₃ or SnO₂, from the density at the nucleus by a straight line that is fitted to the measured shifts of 27 sites. How well it ranks similar crystals hasn't been tested.", "Spin–orbit coupling is left out, which can move the gradients at and beside Sn. In our tests it moved some heavy elements' by next to nothing, and Bi's in Bi₂Se₃ by over half."], "structure": {"cell": {"a": 4.299, "c": 10.597}, "sites": [["Y", "2g", 0, 0.5, 0.2503], ["Ni", "1a", 0, 0, 0], ["Ni", "2g", 0, 0.5, 0.6279], ["Zn", "1b", 0.5, 0.5, 0], ["Sn", "1c", 0.5, 0.5, 0.5], ["Sn", "1d", 0, 0, 0.5], ["Sn", "2g", 0, 0.5, 0.8597]], "relaxed_in": "r²SCAN", "starting_structure": "a guess, made by putting other elements into a known structure and scaling its cell"}, "values": {"sites": {"Sn1": {"isomer_shift_mm_per_s": 1.57, "quadrupole_splitting_mm_per_s": 0.91, "Vzz_1e21_V_per_m2": -11.0, "asymmetry": 0, "Vzz_axis": "along c"}, "Sn2": {"isomer_shift_mm_per_s": 1.58, "quadrupole_splitting_mm_per_s": 0.92, "Vzz_1e21_V_per_m2": -11.1, "asymmetry": 0, "Vzz_axis": "along c"}, "Sn3": {"isomer_shift_mm_per_s": 1.65, "quadrupole_splitting_mm_per_s": -0.36, "Vzz_1e21_V_per_m2": 4.34, "asymmetry": 0.04, "Vzz_axis": "at right angles to c"}}, "mean_isomer_shift_mm_per_s": 1.61}, "ground_state": {"method": "r²SCAN", "program": "dft", "energy_above_hull_meV_per_atom": 53, "magnetic_order": "none"}, "notes_on_the_results": {"notes": ["By Löwdin's projections, Sn1's valence shell holds 1.35 s and 3.00 p electrons, of which the p orbital along the axis of Vzz holds 1.15 electrons, and the two across it 0.92 each on average; Sn2's valence shell holds 1.35 s and 3.00 p electrons, of which the p orbital along the axis of Vzz holds 1.16 electrons, and the two across it 0.92 each on average; Sn3's valence shell holds 1.46 s and 3.44 p electrons, of which the p orbital along the axis of Vzz holds 1.17 electrons, and the two across it 1.13 each on average. These counts move charge from anions to cations, so they compare only between sites with like neighbours, and to about 0.03 electron. In our tests such counts followed large changes of a gradient, but not always those of about 10%. In a few test crystals an s electron was worth about +3.6 mm/s of shift, and a p electron −0.4."]}, "run_times": {"this_property": ["r²SCAN single point with electric field gradients (10 atoms, 1,960 k-points): 36 s on 16 vCPUs (AMD EPYC).", "r²SCAN single point with electric field gradients (10 atoms, 968 k-points): 70 s on 4 vCPUs (AMD EPYC).", "r²SCAN single point (10 atoms, 432 k-points): 48 s on 4 vCPUs (AMD EPYC).", "Together these used 17 vCPU-minutes."]}}